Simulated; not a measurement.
{"formula": "BaGaPO", "space_group": "P3m1", "property": "orbital make-up of the electronic states", "method": {"name": "r²SCAN, with Löwdin's projections of the states", "program": "our DFT code", "known_error": "In our tests on 61 crystals, our DFT code and VASP agreed within 0.05 eV on a centre and 1 point on a share nine times in ten, but another choice of orbitals often changes a share by 10 to 60% of itself, and typically moves a centre by 0.1 eV, or by 0.3 for an early metal's d and 0.7 for a metal's p."}, "notes": ["Our DFT code projects the states on free atoms' orbitals, made orthogonal by Löwdin's method, and our own script averages over energy, so counts and shares are approximate.", "A shell's centre is the mean energy of the middle 80% of its filled states, over all its element's atoms, and its marks are the means around their 10% and 90% points. Its count includes its share of the bonds, so a formally empty shell has one too.", "What a shell has below the lowest energy that is counted, as in the 2s bands of N, O and F, is left out, so its count can be short.", "Energies are from the valence-band top, and states are counted down to −12 eV, or −17 for Ba 5p and Ga 4s. A shell may have gaps between its marks, so its centre is a mean and needn't be a level. Weight in a distant band can pull a mark far out, and the centre too.", "The shares of the highest filled and the lowest empty state are means over any states that are degenerate with them. Those within 0.3 eV can differ, since a flatter band nearby can outweigh that state.", "The rest of the states lies in shells that aren't named, such as most elements' outer s, or in no orbital, as between the atoms. Most metals' empty p shells aren't projected on, so their neighbours' counts and shares take in part of that weight.", "The empty d shell of Ba is projected on for the shares, and not for the counts.", "The d shell of Ba is wide enough to take in part of the neighbours' states, so its weight in the filled states can be too high.", "These states are calculated without spin–orbit coupling, which would split Ba 5p.", "The remaining notes are on the crystal's structure and ground state.", "The gap in r²SCAN is typically 20 to 30% too narrow, by our tests."], "structure": {"cell": {"a": 4.032, "c": 6.189}, "sites": [["Ba", "1a", 0, 0, 0], ["Ga", "1b", "1/3", "2/3", 0.4628], ["P", "1c", "2/3", "1/3", 0.5901], ["O", "1b", "1/3", "2/3", 0.1622]], "relaxed_in": "r²SCAN", "starting_structure": "a calculated one from the Open Quantum Materials Database"}, "values": {"filled_shells": {"Ba 5p": {"electrons_per_atom": 5.9, "centre_eV": -11.88, "lower_mark_eV": -12.3, "upper_mark_eV": -10.6}, "Ga 4s": {"electrons_per_atom": 0.9, "centre_eV": -6.28, "lower_mark_eV": -10.3, "upper_mark_eV": -3.3}, "Ga 4p": {"electrons_per_atom": 1.6, "centre_eV": -3.89, "lower_mark_eV": -9.6, "upper_mark_eV": -0.9}, "P 3p": {"electrons_per_atom": 4.0, "centre_eV": -1.65, "lower_mark_eV": -4.8, "upper_mark_eV": -0.5}, "O 2p": {"electrons_per_atom": 5.2, "centre_eV": -2.64, "lower_mark_eV": -4.6, "upper_mark_eV": -1.1}}, "shares_within_0.3_eV_of_the_valence_band_top_percent": {"P 3p": 72, "O 2p": 12, "Ga 4p": 10, "Ba 5d": 3, "the rest": 3}, "shares_within_0.3_eV_of_the_conduction_band_bottom_percent": {"Ba 5d": 29, "Ga 4p": 19, "Ga 4s": 17, "P 3p": 12, "O 2p": 1, "the rest": 22}, "shares_of_the_highest_filled_state_percent": {"P 3p": 80, "Ga 4p": 12, "O 2p": 6, "the rest": 2}, "shares_of_the_lowest_empty_state_percent": {"Ba 5d": 36, "Ga 4p": 18, "Ga 4s": 15, "P 3p": 12, "the rest": 20}}, "ground_state": {"method": "r²SCAN", "program": "our DFT code", "energy_above_hull_meV_per_atom": 71, "magnetic_order": "none"}, "notes_on_the_results": {"notes": ["The highest energy at which Ba 5p holds most of the states is −11.43 eV, and the next band begins 0.95 eV above that."]}, "run_times": {"this_property": ["Our DFT code, r²SCAN single point with density of states, 2 runs (4 atoms, 196 k-points, 2,304-point k-mesh for the density of states): 11 s each on 4 vCPUs (AMD EPYC).", "Of these, the runs added for the analysis of the shells (methods run: r²SCAN) used 44 vCPU-seconds.", "Of these, the runs added for the analysis of the band edges (methods run: r²SCAN) used 44 vCPU-seconds.", "A calculation may also rest on runs that weren't added for it."]}}